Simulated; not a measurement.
{"formula": "Ta13Mo3", "space_group": "Amm2", "property": "optical response and colour of a metal", "method": {"name": "r²SCAN", "program": "dft", "known_error": "In our tests on 21 metals, its reflectance near 633 nm missed the measured one by 4 percentage points in the median, but by 19 to 28 in copper, TiN and AuAl₂, and in an earlier test by 38 in VN."}, "notes": ["The spectrum is that of independent particles, without local fields or spin–orbit coupling. The free electrons' damping isn't calculated, but taken as 0.1 eV. The transitions between bands are smeared by 0.1 eV, and their lifetimes, which would smooth peaks and dips, are left out.", "A reflectance is a flat surface's at normal incidence, and the colour is that of its mirror reflection in daylight. They and ε are means over polarisations. The film is free-standing and has that mean ε, and the sunlight is AM1.5G. The sphere is far smaller than the wavelength, and a value for a range is a mean over photon energy.", "The lowest plasmon is taken as the first energy at which ε₁ rises through zero with an ε₂ under 2, or under 5 if that zero is sharp. The strongest peak of energy loss can lie far higher. Over 8 eV ε₁ often grazes zero, so the plasmon can be many eV wide, and another zero could have counted. Its energy hasn't been tested against measurement."], "values": {"unscreened_plasma_energy_of_free_electrons_eV": 6.96, "least_unscreened_plasma_energy_over_polarisations_eV": 6.85, "polarisation_of_plasmon_and_onset": "none, as they are those of the mean ε", "lowest_plasmon_eV": 22.7, "interband_onset_eV": null, "reflectance_percent": {"450 nm": 49, "550 nm": 49, "633 nm": 50, "650 nm": 51}, "permittivity_at_633_nm": {"ε1": -0.64, "ε2": 16}, "interband_ε2": {"0.5 eV": 72, "0.75 eV": 33, "1 eV": 15, "1.25 eV": 12, "1.5 eV": 12, "2 eV": 15, "3 eV": 18, "5 eV": 17}, "plasmonic_quality_−ε1/ε2_at_633_nm": 0.04, "colour_CIELAB": {"L*": 76, "a*": 1, "b*": 0, "C*": 1}, "sunlight_absorbed_by_an_opaque_piece_percent": 34, "daylight_through_a_10_nm_film_percent": 27, "width_of_hyperbolic_range_eV": 0.0, "absorption_of_a_small_sphere_in_water_um2_per_um3": {"400 to 700 nm": 14, "700 to 1350 nm": 5.5}, "mean_interband_ε2_from_800_to_2500_nm": 24}, "structure": {"cell": {"a": 6.521, "b": 9.2, "c": 9.355}, "sites": [["Ta", "2a", 0, 0, 0], ["Ta", "2a", 0, 0, 0.492], ["Ta", "2b", 0.5, 0, 0.0022], ["Ta", "4c", 0.2529, 0, 0.7456], ["Ta", "4d", 0, 0.2419, 0.2466], ["Ta", "4e", 0.5, 0.2415, 0.2478], ["Ta", "8f", 0.2537, 0.2452, 0.4978], ["Mo", "2b", 0.5, 0, 0.497], ["Mo", "4c", 0.2512, 0, 0.2477]], "relaxed_in": "r²SCAN", "starting_structure": "a calculated one from the Alexandria database"}, "ground_state": {"method": "r²SCAN", "program": "dft", "energy_above_hull_meV_per_atom": 39, "magnetic_order": "none"}, "notes_on_the_results": {"notes": ["The free electrons' plasma energy is 6.96 eV (7.1 along a, 6.8 along b and 6.9 along c). The mean ε₁ first rises through zero at 2.02 eV, but with an ε₂ of 16 that is too damped to count as a plasmon. The lowest zero that is sharp, or has little loss, is the plasmon at 22.70 eV.", "Up to 8 eV, the mean ε₂ of the transitions between bands has local peaks of 18 at 3.0 eV and 18 at 5.6 eV. It is already over 1 at 0.3 eV, the lowest energy that is looked at, so no onset is given. A clear window, in which it stays under 1 just above the plasmon, is looked for only where the plasmon lies under 5 eV.", "The absorption of a small sphere of it in water has no strong, clear peak between 0.5 and 5 eV, but rises to 30 μm² per μm³ by 5 eV. The sphere's plasmon needs ε₁ near −3.5 and a small ε₂.", "From 3.93 eV to 4.15 eV, ε₁ is negative for one polarisation and positive for another, and that is the widest of several such stretches. But to count as hyperbolic it has to be larger in size than ε₂ in both, and no such range is 0.05 eV wide. Within that stretch it comes nearest at 4.04 eV, where ε is −0.18 + 14i along a, 0.86 + 14i along b and 0.40 + 14i along c."]}, "run_times": {"this_property": ["r²SCAN single point with independent-particle optics (16 atoms, 240 k-points, 120-point k-mesh for the optics, 275 bands, k·p interpolation between the k-points): 2.1 min on 16 vCPUs (Intel Xeon)."]}}